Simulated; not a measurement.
{"formula": "Sn6SbSe3S2", "space_group": "C2/m", "property": "electric field gradients and quadrupole couplings", "method": {"name": "r²SCAN+rVV10", "program": "dft", "known_error": "In our tests on 74 crystals, 83 quadrupole couplings of various elements lay typically 10% from the measured ones, and within 25% four times in five, though small ones can be far off."}, "notes": ["The gradients are for atoms at rest. Vzz is the tensor's principal value of largest size. A coupling is the size of eQVzz/h, for the isotope's tabulated quadrupole moment Q (Stone, IAEA, INDC(NDS)-0833, 2021). A site's number counts its element's sites in the structure's order.", "Spin–orbit coupling is left out, which can move the gradients at and beside Sn and Sb. In our tests it moved some heavy elements' by next to nothing, and Bi's in Bi₂Se₃ by over half."], "caution": "Some of these results are doubtful; see the notes after them.", "values": {"sites": {"Sn1": {"Vzz_1e21_V_per_m2": -11.4, "asymmetry": 0.18}, "Sn2": {"Vzz_1e21_V_per_m2": -11.2, "asymmetry": 0.1}, "Sb": {"Vzz_1e21_V_per_m2": 8.84, "asymmetry": 0.61, "Vzz_axis": "at 75° to its shortest bond (to Sn)", "isotope": "121Sb", "quadrupole_coupling_size_MHz": 116, "highest_NQR_line_MHz": 32.7}, "Se1": {"Vzz_1e21_V_per_m2": 11.4, "asymmetry": 0.49}, "Se2": {"Vzz_1e21_V_per_m2": -3.82, "asymmetry": 0.66}, "S": {"Vzz_1e21_V_per_m2": 1.16, "asymmetry": 0.56, "isotope": "33S", "quadrupole_coupling_size_MHz": 1.95, "highest_NQR_line_MHz": 1.03}}}, "structure": {"cell": {"a": 7.194, "b": 12.756, "c": 7.268, "beta": 109.3}, "sites": [["Sn", "4i", 0.2516, 0, 0.7417], ["Sn", "8j", 0.2476, 0.3289, 0.7603], ["Sb", "2a", 0, 0, 0], ["Se", "2d", 0, 0.5, 0.5], ["Se", "4h", 0, 0.1554, 0.5], ["S", "4g", 0, 0.3249, 0]], "relaxed_in": "r²SCAN+rVV10", "starting_structure": "a calculated one from the Alexandria database"}, "ground_state": {"method": "r²SCAN+rVV10", "program": "dft", "energy_above_hull_meV_per_atom": 87, "magnetic_order": "none"}, "notes_on_the_results": {"notes": ["At Sb, a coarser mesh of k-points changes the gradient by 10%.", "By Löwdin's projections, Sb's p orbital along the axis of Vzz holds 1.14 electrons, and the two across it 1.20 each on average. These counts move charge from anions to cations, so they compare only between sites with like neighbours, and to about 0.03 electron. In our tests an imbalance of under 0.2 electron followed the gradient poorly.", "At Sn1, Sn2, Se1, Se2 and S, a coarser mesh of k-points may change the gradient by up to a quarter, or by 0.04 × 10²¹ V/m² where it is small."]}, "run_times": {"this_property": ["r²SCAN+rVV10 single point with electric field gradients, 2 runs (12 atoms): 20 s (288 k-points) and 25 s (600 k-points) on 16 vCPUs (AMD EPYC).", "r²SCAN+rVV10 single point (12 atoms, 288 k-points): 29 s on 16 vCPUs (AMD EPYC).", "Together these used 20 vCPU-minutes."]}}